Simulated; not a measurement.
{"formula": "Sr2Pd5Ga5", "space_group": "Pmmm", "property": "relaxed structure and formation energy", "method": {"name": "r²SCAN", "program": "dft", "known_error": "On alloys and other crystals with few anions or none in our tests, it missed measured formation enthalpies by 0.05 eV per atom and volumes by 1.5% on average. Its competing phases and elements may have used any of our builds. Put on one zero, their energies agreed within 0.13 meV per atom in nine of ten, but about one magnetic run in fifty ended in another state."}, "notes": ["A learned potential took the relaxation's first steps, and DFT finished it. No distortion of lower symmetry was looked for, except any that an order of spins or orbitals brings, so the crystal may be unstable against one.", "The hull is built from a list of measured and predicted phases of these elements, in the same method. Most of those were relaxed by a learned potential and then loosely by DFT, which in a few left the potential's cell as it was.", "In our tests the cohesive energies of 22 transition metals missed by 0.4 eV per atom on average, and a compound carries its elements' errors in proportion.", "The states at the Fermi level are averaged over about 0.1 eV.", "A label such as Sr1 counts that element's sites, in the structure's order.", "The formation energy is relative to fcc Sr (ferromagnetic in r²SCAN, unlike the real metal; the moments lower that metal by about 8 meV per Sr atom), fcc Pd (ferromagnetic in r²SCAN, unlike the real metal; the moments lower that metal by about 10 meV per Pd atom) and α-Ga.", "Our list of phases has no other structure of this formula, so none was compared."], "values": {"formation_energy_eV_per_atom": -0.677, "energy_above_hull_meV_per_atom": 84, "cohesive_energy_eV_per_atom": 3.87, "band_gap_eV": 0.0, "states_at_fermi_level_per_eV_per_atom": 0.43, "unenhanced_sommerfeld_coefficient_mJ_per_K2_per_mol_of_atoms": 1.02, "density_g_per_cm3": 7.84, "volume_Å3_per_atom": 18.65, "magnetic_order": "none", "dimensions_of_bonding": 3, "is_polar": false, "nearest_neighbours_Å": {"Pd–Ga": 2.56, "Sr–Pd": 3.02}, "neighbours": {"Sr1": "6 Pd (2 at 3.02 and 4 at 3.17 Å) and 12 Ga (4 at 3.45 and 8 at 3.57 Å)", "Sr2": "10 Pd (2 at 3.23, 4 at 3.29 and 4 at 3.45 Å) and 8 Ga at 3.43 Å", "Pd1": "4 Ga at 2.70 Å, 4 Pd at 2.80 Å and 4 Sr at 3.45 Å", "Pd2": "4 Ga at 2.56 Å, 4 Pd (2 at 2.80 and 2 at 3.06 Å) and 3 Sr (1 at 3.02 and 2 at 3.29 Å)", "Pd3": "6 Ga at 2.67 Å, 3 Pd (2 at 3.06 and 1 at 3.26 Å) and 3 Sr (2 at 3.17 and 1 at 3.23 Å)", "Ga1": "4 Pd at 2.67 Å, 4 Ga at 2.87 Å and 4 Sr at 3.45 Å [distorted icosahedron]", "Ga2": "5 Pd (2 at 2.56, 2 at 2.67 and 1 at 2.70 Å), 3 Ga (1 at 2.71, 1 at 2.73 and 1 at 2.87 Å) and 4 Sr (2 at 3.43 and 2 at 3.57 Å) [icosahedron]"}, "lowest_mixture_of_other_formulas": [{"formula": "SrPd3Ga2", "space_group": "P6/mmm", "share_of_atoms": 0.667, "formation_energy_eV_per_atom": -0.812, "structure_is_from": "OQMD"}, {"formula": "SrPdGa3", "space_group": "Cmcm", "share_of_atoms": 0.278, "formation_energy_eV_per_atom": -0.659, "structure_is_from": "the Materials Project"}, {"formula": "PdGa", "space_group": "P2_13", "share_of_atoms": 0.056, "formation_energy_eV_per_atom": -0.656, "structure_is_from": "the Materials Project"}], "energy_above_that_mixture_meV_per_atom": 84}, "structure": {"cell": {"a": 4.223, "b": 5.448, "c": 9.723}, "sites": [["Sr", "1a", 0, 0, 0], ["Sr", "1g", 0, 0.5, 0.5], ["Pd", "1d", 0.5, 0, 0.5], ["Pd", "2q", 0, 0, 0.3106], ["Pd", "2r", 0, 0.5, 0.1675], ["Ga", "1f", 0.5, 0.5, 0], ["Ga", "4v", 0.5, 0.251, 0.26]], "relaxed_in": "r²SCAN", "before_relaxation": {"source": "a calculated one from the Alexandria database", "space_group": "Pmmm", "cell": {"a": 4.255, "b": 5.469, "c": 9.916}, "sites": [["Sr", "1a", 0, 0, 0], ["Sr", "1g", 0, 0.5, 0.5], ["Pd", "1d", 0.5, 0, 0.5], ["Pd", "2q", 0, 0, 0.3093], ["Pd", "2r", 0, 0.5, 0.1646], ["Ga", "1f", 0.5, 0.5, 0], ["Ga", "4v", 0.5, 0.2535, 0.2646]]}}, "notes_on_the_results": {"notes": ["No lower state came from starting with parallel or opposed spins."]}, "run_times": {"relaxation_and_ground_state": ["The learned potential PET-MAD, first guess at the structure, which DFT may not use (12 atoms): 20 s on 4 vCPUs (Intel Xeon).", "r²SCAN single point, 11 runs (12 atoms): from 22 s (210 k-points, light settings) to 56 s (150 k-points, spin-polarised, light settings) on 4 vCPUs (Intel Xeon), summing to 6.6 min.", "r²SCAN single point, 2 runs (24 atoms, spin-polarised, light settings): 17 s (105 k-points) and 22 s (90 k-points) on 16 vCPUs.", "r²SCAN relaxation, 2 runs (12 atoms): 13 s (168 k-points, 6 steps) and 14 s (392 k-points, 4 steps) on 16 vCPUs (AMD EPYC).", "r²SCAN single point with band energies (12 atoms, 210 k-points, bands at 195 k-points): 10 s on 16 vCPUs (AMD EPYC).", "Together these used 48 vCPU-minutes."]}}